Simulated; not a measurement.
{"formula": "Au2GaSn8", "space_group": "C2/m", "property": "plasma frequency and Fermi velocity", "method": {"name": "r²SCAN", "program": "The DFT code and BoltzTraP2 26.3.1", "known_error": "In our tests on 28 metals, its plasma frequencies missed the measured ones by 13% in the median and were mostly too high, most of all in the magnets Fe and FeSn, at 1.7 and 2.6 times the measured."}, "notes": ["The sums over the Fermi surface are at 300 K, without spin–orbit coupling. The plasma frequency is Drude's, unscreened. All electrons are taken to have one mean free path λ, which isn't calculated. Correlations that make electrons heavier are left out.", "The remaining notes are on the crystal's structure and ground state.", "r²SCAN puts grey tin, the reference for Sn, about 0.1 eV per atom too far below white tin, the metal (against the real difference in Mehl et al., arXiv:2010.07168). So a metal's formation energy can be about 0.1 eV too high for each Sn atom, as our fit to measured intermetallics also finds, with a wide scatter. That changes its energy above the hull only where elemental Sn is a competing phase."], "caution": "Some of these results are doubtful; see the notes after them.", "structure": {"cell": {"a": 17.226, "b": 4.311, "c": 7.852, "beta": 80.41}, "sites": [["Au", "4i", 0.2868, 0, 0.2361], ["Ga", "2a", 0, 0, 0], ["Sn", "4i", 0.0693, 0, 0.3489], ["Sn", "4i", 0.1752, 0, 0.9888], ["Sn", "4i", 0.3074, 0, 0.5857], ["Sn", "4i", 0.4515, 0, 0.227]], "relaxed_in": "r²SCAN", "starting_structure": "a calculated one from the Alexandria database"}, "values": {"plasma_frequency_eV": 5.43, "rms_fermi_velocity_1e5_m_per_s": 8.44, "resistivity_times_mean_free_path_1e-16_ohm_m2": 15.1, "lowest_plasma_frequency_eV": 4.75, "highest_plasma_frequency_eV": 5.85, "resistivity_times_mean_free_path_along_best_axis_1e-16_ohm_m2": 13.8, "resistivity_times_mean_free_path_along_worst_axis_1e-16_ohm_m2": 18.4}, "ground_state": {"method": "r²SCAN", "program": "dft", "energy_above_hull_meV_per_atom": 126, "magnetic_order": "none"}, "notes_on_the_results": {"notes": ["The plasma frequency is 5.85 eV along b, 5.63 at 3° from a and 4.75 at 3° from the normal to the ab plane, with a root mean square of 5.43. On their own k-mesh, these sums have 0.41 states per eV and atom at the Fermi level.", "The resistivity times λ is 18.4 × 10⁻¹⁶ Ω m² at 4° from the normal to the ab plane and 13.8 across that direction, with a harmonic mean of 15.1.", "A check of the slopes at some points suggests that the interpolation makes the plasma frequency about 4% too low.", "The remaining notes are on the crystal's structure and ground state.", "The crystal's relaxation moved far from the starting structure."]}, "run_times": {"this_property": ["r²SCAN single point with band energies, 20 runs (11 atoms, 160 k-points): from 8 s (bands at 80 k-points) to 93 s (bands at 1,475 k-points) on 16 vCPUs, summing to 18 min.", "BoltzTraP2, band interpolation and Boltzmann transport, 4 runs (11 atoms, 9 bands): from 6 s (80 irreducible k-points) to 18 s (1,453 irreducible k-points) on 4 vCPUs (Intel Xeon), summing to 46 s.", "BoltzTraP2, band interpolation and Boltzmann transport, 2 runs (11 atoms, 9 bands): 47 s (4,424 irreducible k-points) and 5.9 min (11,845 irreducible k-points) on 32 vCPUs.", "Together these used 8.5 vCPU-hours."]}}